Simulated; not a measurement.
{"material": "amorphous SiO₂/largely crystalline HfO₂ with an oxide layer of 75% Ti and 25% Nb", "family": "dipole layers between amorphous silica and largely crystalline hafnia", "design": {"dopant": "Ti", "codopant": "Nb", "share": 25}, "added_cations_1e14_per_cm2": {"Nb": 1.81, "Ti": 5.44}, "method": "Learned potentials made this structure. NEP89 quenched the two films, and PET-MAD relaxed them, and then, with every mass set to 25 u, melted the middle of the stack at 5000 K, held it at 3200 K for 4.5 ps, cooled it to 1400 K in 9 ps and then to 100 K, and relaxed it. r²SCAN at 500 eV (PAW, Γ point, dipole correction) then relaxed it for up to 12 steps, towards 0.12 eV/Å. Atoms tagged 0 stayed where the potentials put them, and those tagged 2 moved as one body. The undoped stacks' and crystalline oxides' values were calculated beforehand in the DFT code, with the same PAW files. A threshold shift is the vacuum step of a blank, which is the same stack with a layer of HfO₂, less this stack's.", "check_against_measurements": "This method missed its check: for six elements, differences between mean shifts were 0.32 V off, where 0.25 was allowed and predicting no change gives 0.44. That supports a large change's direction, and not its size. The other quantities are unchecked. No measured shift was compared for Nb. Measured with Ti alone, in other stacks: about +0.25 V for 1 nm of its oxide (Maeng et al., Applied Physics Letters 96, 082905, 2010).", "limits": "There is no silicon channel, gate metal or fixed charge, and the layer was put at the interface by hand. The potentials have no explicit long-range electrostatics. PET-MAD's energies favour large dipoles more than r²SCAN's do, so it probably exaggerates differences between layers. The slab's free faces can set its gap. The melt's height is fixed by an assumed volume for each oxide, which the added thickness mostly repeats.", "note": "This is one small glass. Its step scatters from glass to glass by 0.6 to 1.2 V, depending on the layer, so only the mean of many is a prediction. A state's shares are as the DFT code divides it among the atoms, and another division would give other shares.", "zero_of_the_shifts": "The blank only adds HfO₂ to HfO₂, which should shift nothing, yet its vacuum step lies 0.26 ± 0.05 V from that of the stack with no layer, for an unknown cause. So the zero of these shifts is unsure by about that much, and those from the blank were mostly more negative than the measured ones. This layer's mean shift is negative from the blank and positive from the stack with no layer, so the calculation doesn't show which way it moves a threshold.", "threshold_shift_of_all_cells_V": {"mean": -0.107, "standard_error": 0.066, "cells": 125, "mean_from_the_stack_with_no_layer": 0.155}, "r2SCAN": {"vacuum_step_hafnia_less_silica_eV": -0.098, "slab_gap_eV": 2.696, "highest_filled_state_shares": {"O": 0.95, "Si": 0.0, "Hf": 0.05, "Ti": 0.0, "Nb": 0.0}, "lowest_empty_state_shares": {"O": 0.2, "Si": 0.01, "Hf": 0.02, "Ti": 0.75, "Nb": 0.02}, "threshold_shift_V": -0.356, "largest_force_left_eV_per_angstrom": 0.108, "dopants": {"Nb": {"effective_coordination_number": 5.09, "oxygen_bond_angstrom": 1.946, "share_of_its_oxygens_on_Si": 0.45, "share_of_its_oxygens_on_Hf": 0.55}, "Ti": {"effective_coordination_number": 4.25, "oxygen_bond_angstrom": 1.854, "share_of_its_oxygens_on_Si": 0.41, "share_of_its_oxygens_on_Hf": 0.5}}, "Si_O_Si_bridges": 39, "oxygens_on_one_Si": 18, "O_O_bonds": 0}, "structure_from_the_learned_potentials": {"cell_angstrom": [10.5, 10.5, 30.0], "elements": "O O Si Si Si O O O Si O O Si O O Si O Si O Si Si O O O O O Si O Si O O O O Si O Si Si O O Si O O O O Si O O O O O O Si O O Si O O O O O O Si O Si O Si Si O O O Si Si O O O O O O O Hf O O Hf O Hf O Hf Hf O Hf O Hf Hf O O Hf O O O Hf O O O O O O Hf O O Hf O O Hf O O Hf O Hf O Hf O Hf Hf Hf O Hf O Hf O O O Hf O O O O O O O O O Hf O O Hf Ti O O O O O Nb Ti Ti O Ti O O O O O O Nb O O O O Ti O Ti", "tags": "1110001110011001101110100001111000000010001001111010111100111110101110002211112111212211122112112221222112211121111121111221221112121211221111121111111111111111111111111", "positions_angstrom": [[3.431, 1.316, 14.909], [8.918, 9.76, 14.617], [0.465, 6.18, 11.294], [5.177, 0.056, 7.196], [10.236, 8.836, 7.582], [8.065, 0.122, 8.895], [6.448, 4.807, 15.214], [2.659, 9.996, 10.606], [6.276, 2.802, 11.749], [1.141, 4.42, 7.975], [4.697, 5.555, 6.015], [10.373, 9.296, 15.327], [6.6, 1.666, 10.625], [2.021, 5.082, 5.61], [1.091, 3.98, 6.409], [1.592, 6.425, 12.425], [3.834, 9.551, 18.304], [6.965, 6.523, 7.158], [9.137, 10.136, 9.974], [4.795, 4.783, 9.809], [1.12, 6.293, 9.812], [5.476, 10.496, 8.759], [8.067, 6.898, 9.534], [4.266, 1.364, 6.797], [8.49, 2.088, 7.166], [3.159, 6.142, 6.141], [2.283, 10.496, 5.825], [5.377, 0.731, 10.165], [7.302, 9.229, 17.178], [1.523, 1.933, 10.861], [5.177, 6.237, 10.363], [9.384, 10.019, 6.786], [2.674, 8.983, 6.339], [4.204, 9.258, 6.916], [2.622, 1.268, 6.809], [8.585, 3.684, 6.822], [8.774, 4.814, 8.003], [2.877, 6.382, 7.728], [2.541, 1.021, 9.956], [6.706, 0.15, 6.589], [2.934, 7.616, 5.457], [1.292, 8.655, 7.17], [9.759, 0.836, 10.83], [8.154, 0.487, 7.317], [1.854, 2.555, 6.23], [8.32, 9.24, 10.999], [3.192, 4.629, 9.622], [5.196, 10.11, 11.307], [5.284, 3.826, 11.007], [9.471, 7.399, 7.389], [6.669, 6.059, 14.218], [7.084, 4.106, 6.231], [6.902, 7.462, 11.816], [0.323, 1.457, 11.853], [7.651, 3.513, 12.156], [4.094, 7.886, 11.838], [10.009, 3.853, 5.976], [5.543, 4.683, 8.379], [4.956, 9.073, 19.404], [9.711, 7.194, 11.523], [8.256, 7.636, 10.959], [10.237, 4.712, 11.5], [3.778, 9.445, 11.687], [2.164, 1.002, 8.369], [5.381, 6.913, 11.796], [2.068, 5.464, 8.791], [3.356, 9.889, 13.173], [4.024, 1.645, 10.102], [5.406, 6.052, 13.184], [8.352, 6.4, 8.021], [6.032, 5.204, 6.905], [10.206, 9.215, 9.162], [9.304, 3.322, 22.898], [1.798, 10.182, 22.28], [9.598, 1.686, 20.874], [0.983, 0.47, 12.944], [1.343, 2.893, 15.828], [5.058, 3.644, 19.821], [3.241, 8.583, 22.728], [1.395, 4.128, 18.754], [7.356, 6.915, 22.072], [9.279, 1.452, 14.873], [9.882, 8.666, 24.543], [5.859, 3.751, 21.711], [1.829, 1.588, 24.204], [3.01, 1.546, 22.542], [4.997, 1.751, 18.803], [4.919, 5.668, 21.69], [0.253, 3.245, 17.377], [4.058, 3.364, 22.694], [8.615, 1.403, 22.694], [0.906, 10.48, 20.143], [4.19, 6.385, 18.842], [6.739, 4.738, 23.439], [5.869, 10.391, 21.651], [9.906, 5.128, 17.03], [9.695, 7.016, 22.657], [7.141, 7.729, 24.47], [5.866, 6.602, 23.518], [9.91, 8.211, 16.411], [9.809, 10.157, 22.403], [1.433, 3.538, 22.405], [1.91, 8.634, 24.358], [6.761, 1.932, 21.9], [3.478, 2.755, 17.901], [0.555, 6.909, 24.118], [1.652, 6.798, 22.42], [0.416, 8.594, 20.527], [5.21, 7.311, 20.374], [2.422, 5.023, 20.708], [1.821, 5.013, 24.428], [3.285, 3.238, 15.843], [9.511, 10.1, 18.942], [3.7, 8.452, 17.077], [8.834, 1.484, 18.956], [3.172, 7.785, 20.892], [8.648, 5.226, 22.659], [9.5, 7.023, 18.811], [0.588, 3.301, 20.459], [1.204, 8.831, 14.536], [1.046, 6.82, 20.48], [2.952, 5.159, 22.719], [0.441, 3.371, 24.099], [4.603, 1.099, 20.623], [8.311, 8.526, 23.064], [9.824, 1.406, 24.386], [8.093, 8.614, 18.914], [10.106, 5.249, 20.806], [2.397, 9.901, 18.984], [7.308, 10.319, 23.062], [3.441, 4.496, 19.003], [9.845, 5.196, 24.439], [9.363, 3.501, 19.095], [5.325, 8.374, 22.281], [7.329, 9.458, 20.536], [6.967, 6.872, 19.286], [3.87, 6.749, 23.78], [4.236, 0.007, 22.966], [7.305, 4.35, 17.695], [5.663, 9.901, 14.672], [8.364, 5.285, 19.236], [1.944, 1.745, 20.8], [6.932, 1.701, 18.475], [0.616, 10.256, 23.992], [1.711, 5.78, 14.16], [9.034, 2.137, 16.846], [2.98, 4.561, 14.325], [8.623, 3.435, 14.812], [5.582, 2.094, 13.056], [5.37, 2.613, 16.002], [9.178, 4.31, 13.039], [2.098, 10.49, 14.248], [7.162, 9.192, 15.409], [8.1, 5.779, 13.48], [5.364, 1.185, 14.623], [7.572, 4.528, 20.908], [1.65, 6.593, 15.941], [0.152, 4.951, 14.132], [1.617, 6.848, 18.44], [9.973, 2.331, 12.974], [0.477, 1.688, 18.721], [7.172, 3.334, 16.187], [4.48, 0.314, 17.562], [3.546, 5.029, 16.911], [7.294, 1.281, 15.186], [6.858, 7.451, 15.022], [0.141, 6.715, 17.216], [0.369, 0.342, 15.654], [3.08, 6.793, 17.272]]}, "structure_after_r2SCAN": {"cell_angstrom": [10.5, 10.5, 30.0], "elements": "O O Si Si Si O O O Si O O Si O O Si O Si O Si Si O O O O O Si O Si O O O O Si O Si Si O O Si O O O O Si O O O O O O Si O O Si O O O O O O Si O Si O Si Si O O O Si Si O O O O O O O Hf O O Hf O Hf O Hf Hf O Hf O Hf Hf O O Hf O O O Hf O O O O O O Hf O O Hf O O Hf O O Hf O Hf O Hf O Hf Hf Hf O Hf O Hf O O O Hf O O O O O O O O O Hf O O Hf Ti O O O O O Nb Ti Ti O Ti O O O O O O Nb O O O O Ti O Ti", "tags": "1110001110011001101110100001111000000010001001111010111100111110101110002211112111212211122112112221222112211121111121111221221112121211221111121111111111111111111111111", "positions_angstrom": [[3.36, 1.284, 14.869], [8.859, 9.74, 14.595], [0.459, 6.159, 11.301], [5.177, 0.056, 7.196], [10.236, 8.836, 7.582], [8.065, 0.122, 8.895], [6.437, 4.8, 15.228], [2.666, 9.99, 10.591], [6.272, 2.784, 11.734], [1.141, 4.42, 7.975], [4.697, 5.555, 6.015], [10.306, 9.269, 15.311], [6.601, 1.652, 10.607], [2.021, 5.082, 5.61], [1.091, 3.98, 6.409], [1.577, 6.404, 12.439], [3.653, 9.491, 18.349], [6.965, 6.523, 7.158], [9.141, 10.14, 9.97], [4.798, 4.778, 9.811], [1.119, 6.286, 9.816], [5.476, 10.496, 8.759], [8.076, 6.9, 9.531], [4.266, 1.364, 6.797], [8.49, 2.088, 7.166], [3.159, 6.142, 6.141], [2.283, 10.496, 5.825], [5.372, 0.724, 10.166], [7.182, 9.208, 17.196], [1.538, 1.929, 10.872], [5.209, 6.221, 10.364], [9.384, 10.019, 6.786], [2.674, 8.983, 6.339], [4.204, 9.258, 6.916], [2.622, 1.268, 6.809], [8.585, 3.684, 6.822], [8.774, 4.814, 8.003], [2.877, 6.382, 7.728], [2.545, 1.019, 9.958], [6.706, 0.15, 6.589], [2.934, 7.616, 5.457], [1.292, 8.655, 7.17], [9.772, 0.85, 10.794], [8.154, 0.487, 7.317], [1.854, 2.555, 6.23], [8.337, 9.241, 11.0], [3.194, 4.636, 9.621], [5.185, 10.116, 11.318], [5.277, 3.805, 10.994], [9.471, 7.399, 7.389], [6.678, 6.042, 14.227], [7.084, 4.106, 6.231], [6.912, 7.469, 11.813], [0.327, 1.434, 11.847], [7.651, 3.486, 12.127], [4.105, 7.87, 11.8], [10.009, 3.853, 5.976], [5.543, 4.683, 8.379], [4.769, 8.988, 19.44], [9.715, 7.187, 11.526], [8.268, 7.636, 10.96], [10.224, 4.7, 11.496], [3.772, 9.425, 11.678], [2.164, 1.002, 8.369], [5.398, 6.905, 11.796], [2.068, 5.464, 8.791], [3.336, 9.827, 13.172], [4.025, 1.644, 10.092], [5.416, 6.057, 13.188], [8.352, 6.4, 8.021], [6.032, 5.204, 6.905], [10.206, 9.215, 9.162], [9.105, 3.239, 22.925], [1.6, 10.099, 22.306], [9.398, 1.627, 20.887], [0.973, 0.394, 12.894], [1.256, 2.837, 15.839], [4.892, 3.577, 19.856], [3.042, 8.5, 22.755], [1.276, 4.001, 18.782], [7.147, 6.832, 22.086], [9.207, 1.411, 14.868], [9.684, 8.583, 24.57], [5.672, 3.67, 21.757], [1.63, 1.504, 24.231], [2.811, 1.463, 22.568], [4.86, 1.698, 18.826], [4.733, 5.591, 21.721], [0.149, 3.172, 17.388], [3.859, 3.281, 22.721], [8.417, 1.32, 22.72], [0.704, 10.394, 20.172], [4.028, 6.329, 18.879], [6.541, 4.656, 23.465], [5.671, 10.304, 21.695], [9.835, 5.045, 16.965], [9.496, 6.933, 22.684], [6.943, 7.646, 24.496], [5.667, 6.52, 23.544], [9.824, 8.199, 16.399], [9.61, 10.074, 22.43], [1.235, 3.455, 22.431], [1.711, 8.551, 24.385], [6.561, 1.851, 21.94], [3.385, 2.716, 17.888], [0.356, 6.826, 24.145], [1.454, 6.715, 22.446], [0.236, 8.498, 20.542], [5.065, 7.239, 20.419], [2.252, 4.944, 20.728], [1.623, 4.93, 24.454], [3.191, 3.183, 15.853], [9.313, 10.03, 19.005], [3.531, 8.4, 17.113], [8.683, 1.429, 18.948], [2.989, 7.7, 20.924], [8.45, 5.143, 22.686], [9.312, 6.943, 18.757], [0.415, 3.224, 20.482], [1.144, 8.803, 14.528], [0.908, 6.743, 20.5], [2.754, 5.076, 22.746], [0.242, 3.288, 24.125], [4.439, 1.022, 20.627], [8.113, 8.442, 23.091], [9.626, 1.323, 24.413], [7.92, 8.532, 18.939], [9.921, 5.192, 20.803], [2.21, 9.82, 19.02], [7.11, 10.236, 23.089], [3.295, 4.441, 19.026], [9.646, 5.114, 24.466], [9.234, 3.442, 19.077], [5.127, 8.291, 22.308], [7.118, 9.308, 20.58], [6.807, 6.788, 19.304], [3.672, 6.666, 23.806], [4.038, -0.076, 22.993], [7.197, 4.28, 17.697], [5.574, 9.862, 14.712], [8.207, 5.208, 19.283], [1.744, 1.661, 20.828], [6.786, 1.654, 18.43], [0.418, 10.173, 24.019], [1.68, 5.747, 14.176], [8.915, 2.081, 16.824], [2.932, 4.521, 14.334], [8.552, 3.375, 14.781], [5.564, 2.064, 13.023], [5.291, 2.572, 15.949], [9.168, 4.267, 13.041], [2.063, 10.439, 14.234], [7.103, 9.192, 15.424], [8.104, 5.746, 13.483], [5.304, 1.146, 14.587], [7.394, 4.429, 20.93], [1.54, 6.56, 15.939], [0.142, 4.874, 14.135], [1.446, 6.728, 18.443], [9.975, 2.292, 12.972], [0.298, 1.588, 18.721], [7.101, 3.283, 16.183], [4.292, 0.26, 17.612], [3.417, 4.974, 16.927], [7.221, 1.22, 15.152], [6.867, 7.446, 15.007], [-0.004, 6.654, 17.201], [0.302, 0.314, 15.639], [2.936, 6.731, 17.301]]}, "run_times": ["melt and quench of 2 cells with the learned potential PET-MAD, 64 runs (169 atoms): 2,472 to 5,498 s each on 4 vCPUs (AMD EPYC, Intel Xeon).", "r²SCAN relaxation, 127 runs (169 atoms): 113 to 826 s each on 16 vCPUs (AMD EPYC, Intel Xeon).", "HSE06 single point, 4 runs (169 atoms): 507 to 950 s each on 16 vCPUs (AMD EPYC, Intel Xeon)."]}